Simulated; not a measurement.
{"formula": "Pb2SnS4", "space_group": "Cmmm", "property": "effective masses", "method": {"name": "r²SCAN+rVV10 without spin–orbit coupling or phonons, as the bare bands' conductivity masses, averaged over each edge's carriers at 300 K", "program": "The DFT code and BoltzTraP2 26.3.1"}, "notes": ["A carrier's mass is the harmonic mean over directions.", "The distance to the next band is the least at one k-point, among the states within 0.1 eV of the edge.", "Spin–orbit coupling on its heavy atoms can change the masses markedly.", "Coordinates of k are in the reciprocal axes of the conventional cell.", "The remaining notes are on the crystal's structure and ground state.", "The ground state's two gaps alone don't show whether spin–orbit coupling has inverted the bands.", "Without spin–orbit coupling, the gap in r²SCAN+rVV10 of a compound of Pb, Bi or Po can be far wider than the real one, as it is in PbTe and Bi₂Te₃.", "With spin–orbit coupling a gap in r²SCAN+rVV10 is usually too narrow, unless the bands are inverted, so it needn't be nearer the real one than the gap without."], "caution": "Some of these results are doubtful; see the notes after them.", "structure": {"cell": {"a": 8.669, "b": 11.645, "c": 3.887}, "sites": [["Pb", "4e", 0.25, 0.25, 0], ["Sn", "2c", 0.5, 0, 0.5], ["S", "4g", 0.2956, 0, 0], ["S", "4j", 0, 0.2793, 0.5]], "relaxed_in": "r²SCAN+rVV10", "starting_structure": "a calculated one from the Alexandria database"}, "values": {"electron_mass_mₑ": 0.47, "electron_masses_by_direction_mₑ": {"along c": 0.28, "along b": 0.62, "along a": 0.83}, "electron_density_of_states_mass_mₑ": 0.51, "effective_density_of_conduction_states_at_300_K_per_cm3": 9.1e+18, "conduction_bottom_at": "Γ", "distance_to_the_next_conduction_band_eV": 1.17, "hole_mass_mₑ": 0.36, "hole_masses_by_direction_mₑ": {"along c": 0.19, "along a": 0.42, "along b": 1.2}, "hole_density_of_states_mass_mₑ": 0.42, "effective_density_of_valence_states_at_300_K_per_cm3": 6.8e+18, "valence_top_at": "Γ", "distance_to_the_next_valence_band_eV": 1.45}, "ground_state": {"method": "r²SCAN+rVV10", "program": "dft", "energy_above_hull_meV_per_atom": 73, "magnetic_order": "none"}, "notes_on_the_results": {"notes": ["Spin–orbit coupling may invert these bands, which would make these masses false.", "With spin–orbit coupling the conduction bottom is at the zone-boundary point k = (0, 1, 0.5), so the electrons' masses may differ from these.", "The remaining notes are on the crystal's structure and ground state.", "Another structure of this formula, one built by analogy with a form of Pb₂GeS₄, in space group P2_1/c, lies 12 meV per atom below the crystal."], "on_the_method": {"known_error": "Spin–orbit coupling takes much of this crystal's gap, so these masses can be far off, which our tests don't cover."}}, "run_times": {"this_property": ["r²SCAN+rVV10 single point with band energies (7 atoms, 120 k-points, bands at 58 k-points): 10 s on 4 vCPUs (Intel Xeon).", "r²SCAN+rVV10 single point with band energies, 5 runs (7 atoms, 120 k-points): from 4 s (bands at 146 k-points) to 6 s (bands at 164 k-points) on 16 vCPUs, summing to 24 s.", "BoltzTraP2, band interpolation and Boltzmann transport (7 atoms, 3 bands, 591 irreducible k-points): 16 s on 4 vCPUs (Intel Xeon).", "Together these used 8.1 vCPU-minutes."]}}